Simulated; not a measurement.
{"formula": "SmRh3Si2", "space_group": "P6/mmm", "property": "shifts of the vibrations at Γ with pressure", "method": {"name": "harmonic modes at Γ, from force constants by perturbation theory in r²SCAN, in cells with 2% less and more volume, with the shape and atoms relaxed", "program": "Our DFT code, with our own scripts for the modes and their slopes", "known_error": "In our only test on a metal, Sb, the slope was nearly twice the measured one, while in 14 insulators without moments, half of 62 measured slopes, all under 10 cm⁻¹ per GPa, were met within 0.4."}, "notes": ["A Grüneisen parameter is −d ln ν/d ln V, and a slope is that times the frequency over the bulk modulus, both at zero pressure and 0 K.", "In our tests, two codes' Grüneisen parameters differed by up to 0.15 for lines above 170 cm⁻¹, and mostly by up to 0.4 for those from 90 to 150, and none under 90 was compared. For a line near 90 cm⁻¹ that pressure softens fast, they were −5.9 and −4.4.", "In our tests on 20 non-magnetic metals in r²SCAN, 1.5 times the k-points along each axis changed the highest line's Grüneisen parameter by 3% or less in 18, and by 10 and 14% in the other two.", "The k-points can move a metal's low modes far: in our tests a denser mesh raised one by half in one metal, and made a large imaginary one real in another.", "Our tests of these vibrations against measurement had no crystal with a partly filled 4f shell in the core.", "The remaining notes are on the crystal's structure and ground state.", "A real form can lie above another if it is made at high pressure or temperature. DFT can also misrank two forms, as r²SCAN puts rutile above anatase, and hcp Co above bcc.", "Sm is calculated as trivalent, with its 4f electrons held in the core, so their moment and levels are left out. Its PAW file is pslibrary's, regenerated with an added f projector that was set by agreement with VASP."], "caution": "Some of these results are doubtful; see the notes after them.", "values": {"highest_mode_slope_cm-1_per_GPa": 4.2, "highest_mode_gruneisen_parameter": 1.87, "least_gruneisen_parameter_of_modes_from_50_cm-1": 0.2, "modes": [{"frequency_cm-1": 56, "symmetry": "A2u", "allowed_in": "infrared", "gruneisen_parameter": 3.3, "slope_cm-1_per_GPa": 1.0, "kinetic_energy_and_motion": "Sm 71%, Rh 24%"}, {"frequency_cm-1": 97, "symmetry": "B1u", "allowed_in": "neither Raman nor infrared", "gruneisen_parameter": 0.2, "slope_cm-1_per_GPa": 0.1, "kinetic_energy_and_motion": "Rh 100%"}, {"frequency_cm-1": 99, "symmetry": "E1u", "allowed_in": "infrared", "gruneisen_parameter": 3.5, "slope_cm-1_per_GPa": 1.9, "kinetic_energy_and_motion": "Sm 64%, Rh 36%"}, {"frequency_cm-1": 124, "symmetry": "E2u", "allowed_in": "neither Raman nor infrared", "gruneisen_parameter": 3.2, "slope_cm-1_per_GPa": 2.1, "kinetic_energy_and_motion": "Rh 100%"}, {"frequency_cm-1": 210, "symmetry": "E1u", "allowed_in": "infrared", "gruneisen_parameter": 1.34, "slope_cm-1_per_GPa": 1.5, "kinetic_energy_and_motion": "Rh 71%, Si 25%"}, {"frequency_cm-1": 275, "symmetry": "E1u", "allowed_in": "infrared", "gruneisen_parameter": 2.31, "slope_cm-1_per_GPa": 3.4, "kinetic_energy_and_motion": "Si 64%, Rh 34%; stretches Rh–Si"}, {"frequency_cm-1": 284, "symmetry": "B2u", "allowed_in": "neither Raman nor infrared", "gruneisen_parameter": 2.25, "slope_cm-1_per_GPa": 3.4, "kinetic_energy_and_motion": "Rh 100%"}, {"frequency_cm-1": 336, "symmetry": "E2g", "allowed_in": "Raman", "gruneisen_parameter": 1.21, "slope_cm-1_per_GPa": 2.2, "kinetic_energy_and_motion": "Si 100%; stretches Rh–Si"}, {"frequency_cm-1": 388, "symmetry": "A2u", "allowed_in": "infrared", "gruneisen_parameter": 2.4, "slope_cm-1_per_GPa": 5.0, "kinetic_energy_and_motion": "Si 83%, Rh 16%; stretches Rh–Si"}, {"frequency_cm-1": 415, "symmetry": "B1g", "allowed_in": "neither Raman nor infrared", "gruneisen_parameter": 1.87, "slope_cm-1_per_GPa": 4.2, "kinetic_energy_and_motion": "Si 100%; stretches Rh–Si"}], "bulk_modulus_GPa": 186, "percent_change_of_axes_for_1_percent_of_volume": {"a": 0.38, "c": 0.24}}, "structure": {"cell": {"a": 5.536, "c": 3.639}, "sites": [["Sm", "1a", 0, 0, 0], ["Rh", "3g", 0.5, 0, 0.5], ["Si", "2c", "1/3", "2/3", 0]], "relaxed_in": "r²SCAN", "starting_structure": "a calculated one from the Materials Project"}, "ground_state": {"method": "r²SCAN", "program": "our DFT code", "energy_above_hull_meV_per_atom": 45, "magnetic_order_without_4f_moments": "none"}, "notes_on_the_results": {"notes": ["If it's really a metal, free electrons largely hide the infrared lines.", "Its harmonic spectrum, by frozen waves, has a mode of 127i cm⁻¹ at L, so the crystal may distort at 0 K, and all of this is for the undistorted structure.", "The remaining notes are on the crystal's structure and ground state.", "The crystal lies 45 meV per atom above another structure of this formula, one built by analogy with a form of CeRh₃Si₂, in space group Imma."]}, "run_times": {"this_property": ["Our DFT code, r²SCAN relaxation in a fixed cell, 5 runs (6 atoms, 1,134 k-points, 1 step): 4 to 6 s each on 16 vCPUs, summing to 26 s.", "Our DFT code, r²SCAN DFPT Γ-point phonons with their ground state, 3 runs (6 atoms, 1,134 k-points): 4.7 to 5.5 min each on 16 vCPUs, summing to 15 min.", "Together these used 4.2 vCPU-hours."]}}